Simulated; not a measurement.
{"formula": "Ti3Ni2Pd", "space_group": "P4/mmm", "property": "Bader charges", "method": {"name": "r²SCAN, with Bader's analysis of the density", "program": "our DFT code", "known_error": "In our tests on over 100 crystals, our DFT code's and VASP's mean charges of an element differed by 0.01 e in the median, and by about 0.3 e at most, in perchlorates, where our DFT code's match a calculation with all the electrons."}, "notes": ["Sites are numbered by element in the order of the structure's list, and are given only where an element's atoms differ by 0.05 e or more.", "A Bader charge is not an oxidation state: in a salt it's usually smaller, and in an alloy it also counts how the atoms share the space.", "Our own script averages the atoms' charges, and gives any maximum of the density on a bond between two like atoms of a non-metal or metalloid to those atoms.", "Electrons between the atoms, as in an electride, count as an atom's unless the density has a maximum there.", "The remaining notes are on the crystal's structure and ground state.", "r²SCAN can give a metal moments that are too large, or that the real one lacks, and can choose the wrong order."], "caution": "The crystal's structure or ground state is in some doubt; see the notes after the results.", "values": {"mean_charges_e": {"Ti": 1.29, "Ni": -1.31, "Pd": -1.27}, "charges_of_unlike_sites_e": {"Ti1": 1.36, "Ti2": 1.26}, "mean_basin_volumes_Å3": {"Ti": 10.5, "Ni": 16.5, "Pd": 20.6}}, "structure": {"cell": {"a": 2.912, "c": 10.035}, "sites": [["Ti", "1a", 0, 0, 0], ["Ti", "2g", 0, 0, 0.3137], ["Ni", "2h", 0.5, 0.5, 0.1422], ["Pd", "1d", 0.5, 0.5, 0.5]], "relaxed_in": "r²SCAN", "starting_structure": "a calculated one from the Alexandria database"}, "ground_state": {"method": "r²SCAN", "program": "our DFT code", "energy_above_hull_meV_per_atom": 51, "magnetic_order": "antiferromagnetic", "kind_of_order_is_decided_in_this_method": false}, "notes_on_the_results": {"notes": ["The remaining notes are on the crystal's structure and ground state.", "The magnetic order is undecided, since the lowest states are too close to rank with confidence."]}, "run_times": {"this_property": ["Our DFT code, r²SCAN single point with Bader charges (12 atoms, 576 k-points, spin-polarised): 28 s on 16 vCPUs (AMD EPYC)."]}}